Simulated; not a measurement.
{"fragment": "OSiO", "formula": "SiO2", "face": "Ru(10-15)", "about": "Part of a survey of atoms and small clusters of C, B, Si and P, some with N or O, which a precursor or co-reactant might leave in the thermal atomic layer deposition of Ru on itself. The slab was cut from the crystal at rev-vdW-DF2's lattice (a = 2.711, c = 4.276 Å), and is 7.2 Å thick, with its lowest 50% of atoms held. It has narrow (0001) terraces, between steps of both close-packed sorts. In rev-vdW-DF2's tests of this slab with Cl, CO and an adatom, a finer k-mesh than the energies' moved an energy of adsorption by up to 0.01 eV (0.6%), a wider cell (where the site was the same) by 0.01 eV (0.6%), and more held layers by 0.13 eV (7.0%), where the percentages are of those energies' mean size.", "method": "Plane-wave PAW DFT. rev-vdW-DF2 made the structures and vibrations, from starts that learned potentials proposed, and r²SCAN+rVV10, optB88-vdW and RPBE are single points on those structures. optB88-vdW is close kin to rev-vdW-DF2, so their agreement shows little, and RPBE has no dispersion, so it binds large fragments too weakly. A star marks what is adsorbed. Each fragment is alone in its cell on a clean face, where a film that grows is crowded and rough. Energies are electronic, with no zero-point energy unless they say so. The slab is Ru80, with its lowest 40 atoms held, in a cell of 1.35 nm² by 22.5 Å, with a dipole correction. Its k-mesh is 2×2 shifted for structures and 3×3 for energies, which are extrapolated from a Gaussian smearing of 0.2 eV. Each energy had a search for lower electronic states. rev-vdW-DF2's also tested for a magnet, and the other methods have spin only where it found one. Free molecules and solids were relaxed in rev-vdW-DF2 too, in cells and meshes of their own, and each method has one cutoff for them and the slab. Atoms count as bonded within 1.22 times the sum of their covalent radii plus 0.1 Å, and hollows of different stacking aren't told apart. Wavenumbers are with the slab held still, so by the reduced mass the stretch of a bond to one of its atoms is too low, by up to about half where that atom is much the lighter.", "search": "The learned potential PET-MAD relaxed 112 starts, which were made by docking it at random sites. It then tried 64 changes to the lowest. Another learned potential relaxed 144 more starts. DFT relaxed 2 of the proposed structures.", "known_errors": ["Against 9 binding energies of H, O and small molecules on Ru, Rh and Ir, derived from measurements, the mean absolute error was 0.33 eV (29% of the mean size) in rev-vdW-DF2, 0.49 (43%) in r²SCAN+rVV10, 0.33 (29%) in optB88-vdW and 0.29 (25%) in RPBE. In rev-vdW-DF2, all of them were too strong. RPBE's error is mostly that of NH₃ and two alkanes, which it binds too weakly or not at all. In rev-vdW-DF2, 7 differences between them of over 0.2 eV (0.61 on average) were 25% off, and 100% had the right sign. So rev-vdW-DF2 missed our pass mark (0.2 eV and 25%, with differences under 50% off and 85% right in sign). Trends between faces are barely tested. No measured case had a halogen, a precursor or a large ligand, or was on Mo or a compound.", "No measured case had B, Si, P, a bare cluster or a C–C scission, and the error in an energy of formation grows with each atom.", "A random 75 early fragments were searched again, about three times as hard and from another seed. In rev-vdW-DF2 that found a state over 0.1 eV lower (3% of a mean formation energy) in 6 of them, by at most 0.8 eV. The larger ones among them had had about 50 to 65 starts on PET-MAD, where later ones have 112."], "formation_energy_eV": {"reaction": "2 H2O(g) + SiH4(g) → OSiO* + 4 H2(g)", "rev-vdW-DF2": -3.34, "r²SCAN+rVV10": -3.61, "optB88-vdW": -3.35, "RPBE": -2.31, "range": "1.30 eV, 41% of their mean size (0.27 eV without RPBE)", "signs": "agree"}, "in_rev-vdW-DF2": {"bonded": "O to 1 Ru; Si to 5 Ru; O to 2 Ru", "bonds_to_the_slab_Å": {"O1–Ru(s)": [2.14], "Si2–Ru(s)": [2.43, 2.43, 2.58, 2.79, 2.79], "O3–Ru(s)": [2.16, 2.16]}, "own_bonds_Å": {"O1–Si2": 1.61, "Si2–O3": 1.66}, "bader_charge_e": -0.57, "bader_charges_e": {"O1": -1.33, "Si2": 2.06, "O3": -1.3}, "work_function_eV": {"clean": 4.87, "with_it": 5.16}, "d_band_centre_of_the_bonded_atoms_when_clean_eV": -1.45, "largest_move_of_a_slab_atom_Å": 0.1, "wavenumbers_cm-1": "134 188 189 192 279 314 445 735 933", "poses_and_their_eV_above_it_on_the_structures_mesh": [["O to 1 Ru; Si to 5 Ru; O to 2 Ru", 0.0], ["O to 2 Ru; Si to 4 Ru; O to 1 Ru", 0.14]], "structure_Å": "O1 0.00 0.00 1.26; Si2 1.43 0.16 0.52; O3 2.87 0.32 1.33; Ru(s) -0.82 -0.09 -0.72; Ru(s) 1.63 -1.22 -1.48; Ru(s) 1.33 1.55 -1.48; Ru(s) 3.93 -0.93 -0.08; Ru(s) 3.65 1.75 -0.08"}, "run_times": ["a search for a fragment's poses with the learned potential PET-MAD (83 atoms): 288 s on 16 vCPUs (AMD EPYC).", "relaxations with a learned potential, and not DFT (83 atoms): 7 s on one shared H100.", "rev-vdW-DF2 relaxation of a slab, 3 runs (80 to 83 atoms): 45 to 90 s each on 16 vCPUs (AMD EPYC).", "rev-vdW-DF2 single point on a slab, with a search for lower electronic states, 3 runs (80 to 83 atoms): 29 to 552 s each on 16 vCPUs (AMD EPYC, Intel Xeon).", "r²SCAN+rVV10 single point on a slab, with a search for lower electronic states, 2 runs (80 to 83 atoms): 156 to 373 s each on 16 vCPUs (AMD EPYC, Intel Xeon).", "optB88-vdW single point on a slab, with a search for lower electronic states, 2 runs (80 to 83 atoms): 54 to 87 s each on 16 vCPUs (AMD EPYC).", "RPBE single point on a slab, with a search for lower electronic states, 2 runs (80 to 83 atoms): 37 to 53 s each on 16 vCPUs (AMD EPYC).", "rev-vdW-DF2 force constants of an adsorbate by finite differences in the DFT code (83 atoms): 1,659 s on 16 vCPUs (Intel Xeon)."]}